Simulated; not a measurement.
{"formula": "LaMgB", "space_group": "Cmcm", "property": "plasma frequency and Fermi velocity", "method": {"name": "r²SCAN", "program": "The DFT code and BoltzTraP2 26.3.1", "known_error": "In our tests on 28 metals, its plasma frequencies missed the measured ones by 13% in the median and were mostly too high, most of all in the magnets Fe and FeSn, at 1.7 and 2.6 times the measured."}, "notes": ["BoltzTraP2 interpolated the bands from 1872 irreducible k-points. The sums over the Fermi surface are at 300 K, without spin–orbit coupling. The plasma frequency is Drude's, unscreened. All electrons are taken to have one mean free path λ, which isn't calculated. Correlations that make electrons heavier are left out."], "structure": {"cell": {"a": 3.883, "b": 21.083, "c": 3.203}, "sites": [["La", "4c", 0, 0.0849, 0.25], ["Mg", "4c", 0, 0.2911, 0.25], ["B", "4c", 0, 0.4887, 0.25]], "relaxed_in": "r²SCAN", "starting_structure": "a calculated one from the Alexandria database"}, "values": {"plasma_frequency_eV": 4.49, "rms_fermi_velocity_1e5_m_per_s": 5.44, "resistivity_times_mean_free_path_1e-16_ohm_m2": 14.6, "lowest_plasma_frequency_eV": 3.02, "highest_plasma_frequency_eV": 6.16, "resistivity_times_mean_free_path_along_best_axis_1e-16_ohm_m2": 8.15, "resistivity_times_mean_free_path_along_worst_axis_1e-16_ohm_m2": 27.3}, "ground_state": {"method": "r²SCAN", "program": "dft", "energy_above_hull_meV_per_atom": 51, "magnetic_order": "none"}, "notes_on_the_results": {"notes": ["The plasma frequency is 6.16 eV along c, 3.67 along a and 3.02 along b, with a root mean square of 4.49. On their own k-mesh, these sums have 0.57 states per eV and atom at the Fermi level.", "The resistivity times λ is 8.15 × 10⁻¹⁶ Ω m² along c, 21.4 along a and 27.3 along b, with a harmonic mean of 14.6."]}, "run_times": {"this_property": ["r²SCAN single point with band energies (6 atoms, 320 k-points, bands at 125 k-points): 11 s on 4 vCPUs (AMD EPYC).", "r²SCAN single point with band energies, 6 runs (6 atoms, 320 k-points): from 7 s (bands at 320 k-points) to 18 s (bands at 1,872 k-points) on 16 vCPUs (AMD EPYC), summing to 58 s.", "BoltzTraP2, band interpolation and Boltzmann transport, 4 runs (6 atoms, 4 bands): from 6 s (125 irreducible k-points) to 22 s (1,872 irreducible k-points) on 4 vCPUs (AMD EPYC), summing to 43 s.", "Together these used 19 vCPU-minutes."]}}